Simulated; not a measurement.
{"formula": "ZrRh", "space_group": "Pnma", "property": "dilute substitutional solute", "of": {"solute": "Cu"}, "method": {"name": "r²SCAN supercell, relaxed in a fixed cell and corrected for its strain", "program": "dft", "known_error": "In pure non-magnetic metals, plain r²SCAN missed 22 measured heats of solution by 0.13 eV on average and up to 0.5, 32 changes of volume by 0.6 Å³ and up to 3.8, with transition metals' the worst, and 18 bindings with a vacancy by 0.07 eV and up to 0.2, and all three heats at saturation were 0.3 to 0.7 eV too high; no compound was checked."}, "notes": ["One atom of Cu took the place of one of Rh or Zr in a supercell of 64 atoms that repeats every 10.9 Å, and the atoms were relaxed in the fixed cell. Each of two unlike sites was calculated."], "values": {"replaces": "Rh", "heat_of_solution_from_its_element_eV": -0.23, "chemical_potential_of_the_replaced_atom_for_that_heat_from_its_element_eV": -1.72, "heat_of_solution_at_saturation_eV": 0.13, "change_of_volume_Å3_per_solute_atom": -0.5}, "structure": {"cell": {"a": 6.147, "b": 4.475, "c": 5.261}, "sites": [["Zr", "4c", 0.1764, 0.25, 0.1409], ["Rh", "4c", 0.0467, 0.25, 0.67]], "relaxed_in": "r²SCAN", "starting_structure": "a calculated one from the Materials Project"}, "ground_state": {"method": "r²SCAN", "program": "dft", "energy_above_hull_meV_per_atom": 0, "magnetic_order": "none"}, "notes_on_the_results": {"notes": ["Its heat of solution on Rh is −0.23 eV, counted from fcc Cu (space group Fm-3m), so dissolving it gives off heat. That is for the growth of the host that favours the solute most, with a chemical potential, counted from the element at 0 K, of −1.72 eV for Rh, in equilibrium with solid Zr₇Rh₃ from Alexandria. The heat would be 1.33 eV on Zr, in the growth that favours each. So those differences needn't be site preferences. The Cu prefers the site of Rh to that of Zr by 2.38 eV where the host is grown poorest in Rh, and the site of Rh to that of Zr by 0.74 eV where it is poorest in Zr. At saturation the heat on Rh is 0.13 eV, with chemical potentials, counted from the elements at 0 K, of −0.17 eV for Cu and −1.52 eV for Rh, in equilibrium with solid Zr₂RhCu from Alexandria. That heat depends on how stable solid Zr₂RhCu really is, for which only a predicted structure was used. The higher the heat at saturation, the less dissolves.", "With the Cu on Rh, relaxing moves the nearest atoms: 7 Zr by 0.02 Å outwards on average; 2 Rh by 0.08 Å inwards. The Cu ends 0.12 Å off the site, and as nearest neighbours has 7 Zr at 2.74 to 2.85 Å and 4 Rh at 2.77 to 3.27 Å. By the cell's stress and the host's bulk modulus, each atom of Cu would shrink the crystal by 0.5 Å³, or 3% of a mean atom's volume. The Cu has next to no moment.", "On Zr the Cu would change the volume by −8.9 Å³, and has 7 Rh at 2.74 to 2.81 Å and 2 Zr at 3.08 to 3.15 Å.", "No site between the atoms was calculated. Each cell was relaxed again after the Cu had been pushed 0.3 Å off its place, so that no symmetry could hold it. That gained no more than 0.02 eV. A lower form may still have been missed. Zero-point motion and the entropy of vibrations are left out."]}, "run_times": {"this_property": ["Choice of a supercell: 2 s on 16 vCPUs (AMD EPYC).", "r²SCAN single point, 7 runs: from 13 s (8 atoms, 1,512 k-points) to 5.0 min (64 atoms, 189 k-points) on 16 vCPUs (AMD EPYC), summing to 13 min.", "r²SCAN relaxation in a fixed cell, 6 runs (64 atoms, 16 k-points): from 51 s (4 steps) to 1.7 min (5 steps) on 16 vCPUs (AMD EPYC), summing to 7.0 min.", "Together these used 5.5 vCPU-hours.", "Its runs, timed or not, include those on the perfect crystal, but not any shared ones behind its elements' energies and its competing phases."]}}